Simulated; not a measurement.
{"formula": "AcCrO3", "space_group": "Pm-3m", "property": "magnetic ground state among collinear orders", "method": {"name": "r²SCAN+U (U = 1 eV on Cr)", "program": "dft", "known_error": "On oxides and halides with a U in our tests, it told rightly whether a magnet has a net moment or is an antiferromagnet in 158 of 184, missed measured ordered moments by 0.3 μB on average, and gave an order to 10 of 11 that really have none."}, "notes": ["The moments are spins alone, and a site's is that within a sphere whose radius is about 0.4 of its atom's shortest bond.", "The values with spin–orbit coupling rest on a further run, with no atom moved and the spins started along c. All the others leave it out.", "In our tests on oxides, the gap in r²SCAN with a U missed measured ones by 0.5 eV on average, and was about as often too wide as too narrow."], "caution": "Some of these results are doubtful; see the notes after them.", "structure": {"cell": {"a": 3.939}, "sites": [["Cr", "1a", 0, 0, 0], ["Ac", "1b", 0.5, 0.5, 0.5], ["O", "3d", 0.5, 0, 0]], "relaxed_in": "r²SCAN+U (U = 1 eV on Cr)", "starting_structure": "a calculated one from the Materials Project"}, "values": {"magnetic_order": "antiferromagnetic", "kind_of_order_is_decided_in_this_method": true, "net_moment_μB_per_formula_unit": 0.0, "site_moments_μB": {"Cr": [2.36, -2.36]}, "with_spin_orbit": {"sizes_of_spin_moments_μB": {"Cr": 2.36}}, "without_it_on_the_same_k_points": {"sizes_of_spin_moments_μB": {"Cr": 2.36}}, "list_of_orders": [{"order": "the ground state's order (spins opposed in all of the Cr–Cr pairs at 3.95 Å)", "energy_meV_per_magnetic_atom": -112}, {"order": "spins opposed in 2/3 of the Cr–Cr pairs at 3.95 Å", "energy_meV_per_magnetic_atom": -80}, {"order": "spins opposed in 1/3 of the Cr–Cr pairs at 3.95 Å", "energy_meV_per_magnetic_atom": -43}, {"order": "parallel spins", "energy_meV_per_magnetic_atom": 0}]}, "ground_state": {"method": "r²SCAN+U", "program": "dft", "energy_above_hull_meV_per_atom": 0}, "notes_on_the_results": {"notes": ["By their coarse meshes of k-points, the list's energies can be several meV off.", "Spins are opposed in all of the Cr–Cr pairs at 3.94 Å and in none at 5.57 Å. The spins form alternating (111) layers, 2.3 Å apart. The pairs that O bridges at over 140° are Cr–O–Cr at 3.94 Å (180°), all opposed.", "This is the lowest state found from five collinear starts. The list's distances and energies, per Cr, are from rougher runs with fewer k-points, on the structure relaxed from parallel spins. With the two compared states relaxed and with the full k-points, this state lies 113 meV per Cr below parallel spins. The list leaves out the state without moments, which lies at +2560."]}}